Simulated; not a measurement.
{"formula": "ScRh3", "space_group": "Pm-3m", "property": "an error bar on a formation energy", "method": {"name": "BEEF-vdW's ensemble, starting from the crystal as relaxed in r²SCAN", "program": "VASP 6.6.1", "settings": {"compare": "elements"}, "run_in": "BEEF-vdW", "as_run": ["Energies in BEEF-vdW, by VASP. Each spread is one standard deviation over its ensemble of functionals, with the structures and densities held.", "The crystal was relaxed again in BEEF-vdW, without spin, as its ground state had no moments, and its volume grew by 3.8%."], "by_quantity": ["formation energy: BEEF-vdW, with its ensemble's spread"], "in_general": "The crystal, its elements and competing phases are relaxed in BEEF-vdW, a trained functional with an ensemble of variants (Wellendorff et al., 2012). Of our 124 nonmagnetic compounds, 65% had a measured enthalpy within one spread. BEEF-vdW's formation enthalpies were 0.18 eV per atom too shallow for insulators, 0.12 for carbides, nitrides and borides, and about right for intermetallics. The spread misses errors that all variants share, as in NiO. VASP gives the energies, their parts, forces and stresses, and ASE makes the ensemble's members from the parts. Our own scripts step the structures to their minima, take differences between phases, and work out the members' spread and shares."}, "notes": ["Energies in BEEF-vdW, by VASP. Each spread is one standard deviation over its ensemble of functionals, with the structures and densities held.", "It wasn't set against any competing phase."], "structure": {"cell": {"a": 3.896}, "sites": [["Sc", "1a", 0, 0, 0], ["Rh", "3c", 0, 0.5, 0.5]], "relaxed_in": "r²SCAN", "starting_structure": "a measured one from the Crystallography Open Database"}, "values": {"formation_energy_in_BEEF-vdW_in_eV_per_atom": -0.627, "spread_of_the_formation_energy_over_BEEF-vdW's_ensemble_in_eV_per_atom": 0.091}, "notes_on_the_results": {"notes": ["The crystal was relaxed again in BEEF-vdW, without spin, as its ground state had no moments, and its volume grew by 3.8%.", "Formation energy: −0.627 eV per atom, with a spread of 0.091, from hcp Sc (space group P6_3/mmc, ferromagnetic in BEEF-vdW, unlike the real metal) and fcc Rh (space group Fm-3m)."], "on_the_method": {"uncertainty_of_the_calculation": {"formation energy": "0.09 eV per atom"}}}, "run_times": {"this_calculation": ["VASP, BEEF-vdW single point (4 atoms, 5×5×5 k-mesh, light settings): 10 s on 16 vCPUs (Intel Xeon).", "The learned potential PET-OMat, finite-difference Hessian to precondition DFT's relaxation, 2 runs (4 atoms): 21 to 22 s each on 4 vCPUs (AMD EPYC).", "VASP, BEEF-vdW relaxation, 2 runs (4 atoms, 3 steps): 54 s (500 k-points) and 76 s (2,048 k-points) on 16 vCPUs (Intel Xeon).", "VASP, BEEF-vdW single point with its error ensemble, 3 runs: from 27 s (4 atoms, 2,048 k-points) to 95 s (2 atoms, 2,560 k-points, spin-polarised) on 16 vCPUs, summing to 2.5 min.", "Together these used 80 vCPU-minutes."]}}